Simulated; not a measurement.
{"formula": "Ti4Fe3Co", "space_group": "Pmmm", "property": "Bader charges", "method": {"name": "r²SCAN, with Bader's analysis of the density", "program": "our DFT code", "known_error": "In our tests on over 100 crystals, our DFT code's and VASP's mean charges of an element differed by 0.01 e in the median, and by about 0.3 e at most, in perchlorates, where our DFT code's match a calculation with all the electrons."}, "notes": ["A Bader charge is not an oxidation state: in a salt it's usually smaller, and in an alloy it also counts how the atoms share the space.", "Our own script averages the atoms' charges, and gives any maximum of the density on a bond between two like atoms of a non-metal or metalloid to those atoms.", "Electrons between the atoms, as in an electride, count as an atom's unless the density has a maximum there.", "The remaining notes are on the crystal's structure and ground state.", "r²SCAN puts the magnetic metals Cr, Fe and Co too low in energy beside many of their compounds, so one that has been made can seem unstable, most of all where that element is among its competing phases.", "r²SCAN can give a metal moments that are too large, or that the real one lacks, and can choose the wrong order."], "values": {"mean_charges_e": {"Ti": 1.27, "Fe": -1.27, "Co": -1.28}, "mean_basin_volumes_Å3": {"Ti": 9.8, "Fe": 16.4, "Co": 16.4}}, "structure": {"cell": {"a": 2.959, "b": 4.207, "c": 8.403}, "sites": [["Ti", "1a", 0, 0, 0], ["Ti", "1c", 0, 0, 0.5], ["Ti", "2r", 0, 0.5, 0.2473], ["Fe", "1f", 0.5, 0.5, 0], ["Fe", "2s", 0.5, 0, 0.251], ["Co", "1h", 0.5, 0.5, 0.5]], "relaxed_in": "r²SCAN", "starting_structure": "a calculated one from the Alexandria database"}, "ground_state": {"method": "r²SCAN", "program": "our DFT code", "energy_above_hull_meV_per_atom": 9, "magnetic_order": "ferrimagnetic"}, "run_times": {"this_property": ["Our DFT code, r²SCAN single point with Bader charges (8 atoms, 840 k-points, spin-polarised): 79 s on 16 vCPUs (Intel Xeon)."]}}